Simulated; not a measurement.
{"series": "Responses to fields and strains: HfO2 with n Si on cation sites and n Ti on cation sites, in a cell of 32 formula units, stress-free", "what_changes": "the number n", "about": "These values are gathered from the members' own records, and the series may have further members that aren't given here. A pair of members is compared in the methods that have both. The methods disagree on it if two put it in opposite orders, each by more than any stated margin, and it's otherwise too close to tell if one is within that margin. Signs are counted likewise. A percentage is null where the mean size is within the margin. Agreement between methods doesn't show that they're right.", "quantities": [{"quantity": "the polar phase's mean static permittivity", "methods_and_checks": ["DFT, for one domain at 0 K, from structures that the learned potential PET-MAD proposed. Each functional has its own relaxations. Against measurements, the static permittivity of stress-free cells in r²SCAN+rVV10 had errors of −31 to +145% (8 values) in HfO2 and its alloys and −11 to +27% (6 values) in ZrO2 and its alloys."], "members": [{"member": "n = 0 (Hf32O64)", "r²SCAN+rVV10": 20.9, "r²SCAN": 21.6, "PBEsol": 22.3, "LDA": 21.1, "HSE06": 20.8}, {"member": "n = 1 (Hf30SiTiO64)", "r²SCAN+rVV10": 23.7, "r²SCAN": 24.2, "PBEsol": 25.9, "LDA": 24.3, "HSE06": 23.4}, {"member": "n = 2 (Hf28Si2Ti2O64)", "note": "In every method the polar cell lies 26 to 42% of the way from the pure phase to the tetragonal phase, so its piezoelectric constants can be far from an undistorted one's. In HSE06 the polar cell would deform if it were wholly free, so its permittivity is only that of a held cell.", "r²SCAN+rVV10": 26.1, "r²SCAN": 28.3, "PBEsol": 27.1, "LDA": 27.4}]}, {"quantity": "the polar phase's e33, in C/m²", "methods_and_checks": ["DFT, for one domain at 0 K, from structures that the learned potential PET-MAD proposed. Each functional has its own relaxations. Signs are for an axis along the polarisation, as counted from the fluorite structure. This quantity wasn't checked against measurements in HfO2 or ZrO2."], "members": [{"member": "n = 0 (Hf32O64)", "r²SCAN+rVV10": -1.4, "r²SCAN": -1.27, "PBEsol": -1.34, "LDA": -1.47, "HSE06": -1.3}, {"member": "n = 1 (Hf30SiTiO64)", "r²SCAN+rVV10": -1.79, "r²SCAN": -1.76, "PBEsol": -1.68, "LDA": -1.64, "HSE06": -1.82}, {"member": "n = 2 (Hf28Si2Ti2O64)", "note": "In every method the polar cell lies 26 to 42% of the way from the pure phase to the tetragonal phase, so its piezoelectric constants can be far from an undistorted one's. In HSE06 the polar cell would deform if it were wholly free.", "r²SCAN+rVV10": -2.4, "r²SCAN": -2.97, "PBEsol": -2.13, "LDA": -2.26}], "agreement": {"margin": 0.015, "all methods": {"on_each_member's_sign": {"agree": 3, "disagree": 0}, "on_each_pair's_order": {"agree": 3, "disagree": 0}}, "r²SCAN against r²SCAN+rVV10": {"on_each_member's_sign": {"agree": 3, "disagree": 0}, "on_each_pair's_order": {"agree": 3, "disagree": 0}, "mean_difference": -0.137, "mean_absolute_difference_as_percent_of_the_mean_size": 13.1, "mean_absolute_difference_in_changes_between_members_as_percent_of_their_mean_size": 70.0}, "PBEsol against r²SCAN+rVV10": {"on_each_member's_sign": {"agree": 3, "disagree": 0}, "on_each_pair's_order": {"agree": 3, "disagree": 0}, "mean_difference": 0.147, "mean_absolute_difference_as_percent_of_the_mean_size": 7.9, "mean_absolute_difference_in_changes_between_members_as_percent_of_their_mean_size": 21.0}, "LDA against r²SCAN+rVV10": {"on_each_member's_sign": {"agree": 3, "disagree": 0}, "on_each_pair's_order": {"agree": 3, "disagree": 0}, "mean_difference": 0.0733, "mean_absolute_difference_as_percent_of_the_mean_size": 6.4, "mean_absolute_difference_in_changes_between_members_as_percent_of_their_mean_size": 22.0}, "HSE06 against r²SCAN+rVV10": {"on_each_member's_sign": {"agree": 2, "disagree": 0}, "on_each_pair's_order": {"agree": 1, "disagree": 0}, "mean_difference": 0.035, "mean_absolute_difference_as_percent_of_the_mean_size": 4.1, "mean_absolute_difference_in_changes_between_members_as_percent_of_their_mean_size": 33.3}}}, {"quantity": "the polar phase's d33 with its plane clamped, in pm/V", "methods_and_checks": ["DFT, for one domain at 0 K, from structures that the learned potential PET-MAD proposed. Each functional has its own relaxations. Signs are for an axis along the polarisation, as counted from the fluorite structure. This quantity wasn't checked against measurements in HfO2 or ZrO2."], "members": [{"member": "n = 0 (Hf32O64)", "r²SCAN+rVV10": -3.42, "r²SCAN": -3.1, "PBEsol": -3.42, "LDA": -3.64, "HSE06": -3.11}, {"member": "n = 1 (Hf30SiTiO64)", "r²SCAN+rVV10": -4.67, "r²SCAN": -4.61, "PBEsol": -4.53, "LDA": -4.11, "HSE06": -4.75}, {"member": "n = 2 (Hf28Si2Ti2O64)", "note": "In every method the polar cell lies 26 to 42% of the way from the pure phase to the tetragonal phase, so its piezoelectric constants can be far from an undistorted one's. In HSE06 the polar cell would deform if it were wholly free. The polar phase's softest strain has a modulus of 24 GPa in r²SCAN+rVV10, 24 GPa in r²SCAN, 20 GPa in PBEsol and 21 GPa in LDA, so the constants d that involve it are uncertain.", "r²SCAN+rVV10": -7.4, "r²SCAN": -8.75, "PBEsol": -6.97, "LDA": -6.89}], "agreement": {"margin": 0.05, "all methods": {"on_each_member's_sign": {"agree": 3, "disagree": 0}, "on_each_pair's_order": {"agree": 3, "disagree": 0}}, "r²SCAN against r²SCAN+rVV10": {"on_each_member's_sign": {"agree": 3, "disagree": 0}, "on_each_pair's_order": {"agree": 3, "disagree": 0}, "mean_difference": -0.323, "mean_absolute_difference_as_percent_of_the_mean_size": 11.2, "mean_absolute_difference_in_changes_between_members_as_percent_of_their_mean_size": 42.0}, "PBEsol against r²SCAN+rVV10": {"on_each_member's_sign": {"agree": 3, "disagree": 0}, "on_each_pair's_order": {"agree": 3, "disagree": 0}, "mean_difference": 0.19, "mean_absolute_difference_as_percent_of_the_mean_size": 3.7, "mean_absolute_difference_in_changes_between_members_as_percent_of_their_mean_size": 10.8}, "LDA against r²SCAN+rVV10": {"on_each_member's_sign": {"agree": 3, "disagree": 0}, "on_each_pair's_order": {"agree": 3, "disagree": 0}, "mean_difference": 0.283, "mean_absolute_difference_as_percent_of_the_mean_size": 8.3, "mean_absolute_difference_in_changes_between_members_as_percent_of_their_mean_size": 19.6}, "HSE06 against r²SCAN+rVV10": {"on_each_member's_sign": {"agree": 2, "disagree": 0}, "on_each_pair's_order": {"agree": 1, "disagree": 0}, "mean_difference": 0.115, "mean_absolute_difference_as_percent_of_the_mean_size": 4.8, "mean_absolute_difference_in_changes_between_members_as_percent_of_their_mean_size": 31.2}}}, {"quantity": "the tetragonal phase's mean static permittivity", "methods_and_checks": ["DFT, for one domain at 0 K, from structures that the learned potential PET-MAD proposed. Each functional has its own relaxations. Against measurements, the static permittivity of stress-free cells in r²SCAN+rVV10 had errors of −31 to +145% (8 values) in HfO2 and its alloys and −11 to +27% (6 values) in ZrO2 and its alloys."], "members": [{"member": "n = 0 (Hf32O64)", "r²SCAN+rVV10": 79.6, "r²SCAN": 122.1, "PBEsol": 85.4, "LDA": 56.2, "HSE06": 81.3}, {"member": "n = 1 (Hf30SiTiO64)", "note": "In every method the tetragonal cell has distorted with the cell's own period, and only 50 to 60% of the Hf and Zr that could have eight bonds keep them. That can halve its permittivity.", "r²SCAN+rVV10": 35.5, "r²SCAN": 37.3, "PBEsol": 37.2, "LDA": 34.8, "HSE06": 34.6}, {"member": "n = 2 (Hf28Si2Ti2O64)", "note": "In every method the tetragonal cell has distorted with the cell's own period, and only 46 to 57% of the Hf and Zr that could have eight bonds keep them. That can halve its permittivity. In r²SCAN+rVV10 the tetragonal cell would deform if it were wholly free, so its permittivity is only that of a held cell. The other methods weren't tested for that.", "PBEsol": 50.6, "LDA": 52.1, "HSE06": 38.5}]}, {"quantity": "the monoclinic phase's mean static permittivity", "methods_and_checks": ["DFT, for one domain at 0 K, from structures that the learned potential PET-MAD proposed. Each functional has its own relaxations. Against measurements, the static permittivity of stress-free cells in r²SCAN+rVV10 had errors of −31 to +145% (8 values) in HfO2 and its alloys and −11 to +27% (6 values) in ZrO2 and its alloys."], "members": [{"member": "n = 0 (Hf32O64)", "r²SCAN+rVV10": 17.3, "r²SCAN": 17.6, "PBEsol": 18.2, "LDA": 17.5, "HSE06": 17.0}, {"member": "n = 1 (Hf30SiTiO64)", "r²SCAN+rVV10": 17.9, "r²SCAN": 18.2, "PBEsol": 19.0, "LDA": 18.2, "HSE06": 17.7}, {"member": "n = 2 (Hf28Si2Ti2O64)", "note": "In HSE06 the monoclinic cell lies 30% of the way from the pure phase to the tetragonal phase, so its permittivity can be far from an undistorted one's. Of two searches for the stress-free monoclinic phase, before any neutral vacancy was added, the less distorted cell was kept, which lay 18% of the way to another phase or variant. The other, at 31%, was 5 meV per formula unit lower in r²SCAN+rVV10.", "r²SCAN+rVV10": 19.2, "r²SCAN": 19.6, "PBEsol": 20.1, "LDA": 18.9, "HSE06": 18.6}], "agreement": {"margin": 0.2, "all methods": {"on_each_member's_sign": {"agree": 3, "disagree": 0}, "on_each_pair's_order": {"agree": 3, "disagree": 0}}, "r²SCAN against r²SCAN+rVV10": {"on_each_member's_sign": {"agree": 3, "disagree": 0}, "on_each_pair's_order": {"agree": 3, "disagree": 0}, "mean_difference": 0.333, "mean_absolute_difference_as_percent_of_the_mean_size": 1.8, "mean_absolute_difference_in_changes_between_members_as_percent_of_their_mean_size": 5.3}, "PBEsol against r²SCAN+rVV10": {"on_each_member's_sign": {"agree": 3, "disagree": 0}, "on_each_pair's_order": {"agree": 3, "disagree": 0}, "mean_difference": 0.967, "mean_absolute_difference_as_percent_of_the_mean_size": 5.3, "mean_absolute_difference_in_changes_between_members_as_percent_of_their_mean_size": 10.5}, "LDA against r²SCAN+rVV10": {"on_each_member's_sign": {"agree": 3, "disagree": 0}, "on_each_pair's_order": {"agree": 3, "disagree": 0}, "mean_difference": 0.0667, "mean_absolute_difference_as_percent_of_the_mean_size": 1.5, "mean_absolute_difference_in_changes_between_members_as_percent_of_their_mean_size": 31.6}, "HSE06 against r²SCAN+rVV10": {"on_each_member's_sign": {"agree": 3, "disagree": 0}, "on_each_pair's_order": {"agree": 3, "disagree": 0}, "mean_difference": -0.367, "mean_absolute_difference_as_percent_of_the_mean_size": 2.0, "mean_absolute_difference_in_changes_between_members_as_percent_of_their_mean_size": 21.1}}}]}